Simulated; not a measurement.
{"formula": "VMnB3", "space_group": "Cmcm", "property": "electric field gradients and quadrupole couplings", "method": {"name": "r²SCAN", "program": "dft", "known_error": "In our tests on 74 crystals, none a known magnet or with a U, 83 quadrupole couplings lay typically 10% from the measured ones, but small ones can be far off, and in four salts with nearly degenerate d orbitals Fe's Mössbauer splittings were mostly 1.6 to 3 times too large."}, "notes": ["The gradients are for atoms at rest. Vzz is the tensor's principal value of largest size. A coupling is the size of eQVzz/h, for the isotope's tabulated quadrupole moment Q (Stone, IAEA, INDC(NDS)-0833, 2021). A site's number counts its element's sites in the structure's order.", "The gradients are those of the magnetic state, whose order, uneven filling of the orbitals or slight distortion can give a site a gradient or an asymmetry that the structure's symmetry forbids. Where it makes a site's atoms differ, the largest is given. An NQR line leaves out the hyperfine field of that order, which would split it.", "The remaining notes are on the crystal's structure and ground state.", "r²SCAN can give a metal moments that are too large, or that the real one lacks, and can choose the wrong order."], "caution": "Some of these results are doubtful; see the notes after them.", "values": {"sites": {"V": {"Vzz_1e21_V_per_m2": 1.9, "asymmetry": 0.02, "isotope": "51V", "quadrupole_coupling_size_MHz": 2.39, "highest_NQR_line_MHz": 0.511}, "Mn": {"Vzz_1e21_V_per_m2": -1.08, "asymmetry": 0.48, "isotope": "55Mn", "quadrupole_coupling_size_MHz": 8.62, "highest_NQR_line_MHz": 2.48}, "B1": {"Vzz_1e21_V_per_m2": -0.14, "asymmetry": 0.51, "Vzz_axis": "along b (towards a neighbouring B)", "isotope": "11B", "quadrupole_coupling_size_MHz": 0.137, "highest_NQR_line_MHz": 0.071}, "B2": {"Vzz_1e21_V_per_m2": 0.28, "asymmetry": 0.07, "Vzz_axis": "along a", "isotope": "11B", "quadrupole_coupling_size_MHz": 0.272, "highest_NQR_line_MHz": 0.136}, "B3": {"Vzz_1e21_V_per_m2": -0.21, "asymmetry": 0.58, "Vzz_axis": "along c", "isotope": "11B", "quadrupole_coupling_size_MHz": 0.208, "highest_NQR_line_MHz": 0.11}}}, "structure": {"cell": {"a": 3.019, "b": 17.916, "c": 2.963}, "sites": [["V", "4c", 0, 0.0718, 0.25], ["Mn", "4c", 0, 0.7954, 0.25], ["B", "4c", 0, 0.3793, 0.25], ["B", "4c", 0, 0.4757, 0.25], ["B", "4c", 0, 0.6736, 0.25]], "relaxed_in": "r²SCAN", "starting_structure": "a calculated one, made by putting other elements into a structure from the Materials Project or the Crystallography Open Database and relaxing it with the learned potential PET-OMat"}, "ground_state": {"method": "r²SCAN", "program": "dft", "energy_above_hull_meV_per_atom": 0, "magnetic_order": "antiferromagnetic"}, "notes_on_the_results": {"notes": ["By Löwdin's projections, B1's p orbital along the axis of Vzz holds 0.89 electrons, and the two across it 0.91 each on average; B2's p orbital along the axis of Vzz holds 0.92 electrons, and the two across it 0.88 each on average; B3's p orbital along the axis of Vzz holds 0.88 electrons, and the two across it 0.94 each on average. These counts move charge from anions to cations, so they compare only between sites with like neighbours, and to about 0.03 electron. In our tests an imbalance of under 0.2 electron followed the gradient poorly.", "At V and Mn, a coarser mesh of k-points may change the gradient by up to a quarter, or by 0.04 × 10²¹ V/m² where it is small."]}, "run_times": {"this_property": ["r²SCAN single point with electric field gradients, 2 runs (20 atoms, spin-polarised): 37 s (528 k-points) and 81 s (1,188 k-points) on 16 vCPUs (AMD EPYC).", "r²SCAN single point (20 atoms, 528 k-points, spin-polarised): 44 s on 16 vCPUs (AMD EPYC).", "Together these used 43 vCPU-minutes."]}}